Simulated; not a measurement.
{"formula": "MoInSn", "space_group": "Fddd", "property": "relaxed structure and formation energy", "method": {"name": "r²SCAN", "program": "dft", "known_error": "On alloys and other crystals with few anions or none in our tests, it missed measured formation enthalpies by 0.05 eV per atom and volumes by 1.5% on average. Its competing phases and elements may have used any of our builds. Put on one zero, their energies agreed within 0.13 meV per atom in nine of ten, but about one magnetic run in fifty ended in another state."}, "notes": ["A learned potential took the relaxation's first steps, and DFT finished it. No distortion of lower symmetry was looked for, except any that an order of spins or orbitals brings, so the crystal may be unstable against one.", "The values with spin–orbit coupling rest on a further run, with no atom moved. All the others leave it out.", "The hull is built from a list of measured and predicted phases of these elements, in the same method. Most of those were relaxed by a learned potential and then loosely by DFT, which in a few left the potential's cell as it was.", "In our tests the cohesive energies of 22 transition metals missed by 0.4 eV per atom on average, and a compound carries its elements' errors in proportion.", "The states at the Fermi level are averaged over about 0.1 eV.", "The formation energy is relative to bcc Mo, tetragonal In and grey Sn.", "Our list of phases has no other structure of this formula, so none was compared.", "r²SCAN puts grey tin, the reference for Sn, about 0.1 eV per atom too far below white tin, the metal (against the real difference in Mehl et al., arXiv:2010.07168). So a metal's formation energy can be about 0.1 eV too high for each Sn atom, as our fit to measured intermetallics also finds, with a wide scatter. That changes its energy above the hull only where elemental Sn is a competing phase."], "structure": {"origin_choice": 2, "cell": {"a": 5.648, "b": 9.684, "c": 18.657}, "sites": [["Mo", "16g", 0.125, 0.125, 0.2521], ["In", "16g", 0.125, 0.125, 0.5319], ["Sn", "16f", 0.125, 0.2896, 0.125]], "relaxed_in": "r²SCAN", "before_relaxation": {"source": "a calculated one from the Alexandria database", "space_group": "Fddd", "origin_choice": 2, "cell": {"a": 5.67, "b": 9.699, "c": 18.723}, "sites": [["Mo", "16g", 0.125, 0.125, 0.252], ["In", "16g", 0.125, 0.125, 0.5356], ["Sn", "16f", 0.125, 0.2909, 0.125]]}}, "values": {"formation_energy_eV_per_atom": 0.078, "energy_above_hull_meV_per_atom": 103, "cohesive_energy_eV_per_atom": 3.69, "band_gap_eV": 0.0, "states_at_fermi_level_per_eV_per_atom": 0.48, "unenhanced_sommerfeld_coefficient_mJ_per_K2_per_mol_of_atoms": 1.14, "density_g_per_cm3": 8.58, "volume_Å3_per_atom": 21.26, "magnetic_order": "none", "formation_energy_with_spin_orbit_eV_per_atom": 0.077, "band_gap_with_spin_orbit_eV": 0.0, "states_at_fermi_level_with_spin_orbit_per_eV_per_atom": 0.49, "dimensions_of_bonding": 3, "is_polar": false, "nearest_neighbours_Å": {"Mo–Mo": 2.8, "Mo–Sn": 2.82, "Mo–In": 2.86}, "neighbours": {"Mo": "2 Mo at 2.80 Å, 4 Sn (2 at 2.82 and 2 at 2.86 Å) and 4 In (2 at 2.86 and 2 at 2.89 Å)", "In": "4 Mo (2 at 2.86 and 2 at 2.89 Å), 3 In (2 at 3.04 and 1 at 3.47 Å) and 8 Sn (2 at 3.35 and 6 at 3.68 Å)", "Sn": "4 Mo (2 at 2.82 and 2 at 2.86 Å), 3 Sn (1 at 3.19 and 2 at 3.27 Å) and 8 In (2 at 3.35 and 6 at 3.68 Å)"}, "lowest_mixture_of_other_formulas": [{"formula": "MoIn4", "space_group": "Im-3m", "share_of_atoms": 0.417, "formation_energy_eV_per_atom": -0.06, "structure_is_from": "Alexandria"}, {"formula": "Sn", "share_of_atoms": 0.333}, {"formula": "Mo", "share_of_atoms": 0.25}], "energy_above_that_mixture_meV_per_atom": 103}, "notes_on_the_results": {"notes": ["No lower state came from starting with parallel or opposed spins."]}, "run_times": {"relaxation_and_ground_state": ["The learned potential PET-MAD, first guess at the structure, which DFT may not use (12 atoms): 10 s on 4 vCPUs (Intel Xeon).", "r²SCAN single point, 9 runs (12 atoms): from 14 s (135 k-points, light settings) to 57 s (135 k-points, spin-polarised, light settings) on 4 vCPUs (Intel Xeon), summing to 4.6 min.", "r²SCAN single point, 4 runs: from 7 s (12 atoms, 135 k-points, spin-polarised, light settings) to 27 s (24 atoms, 64 k-points, spin-polarised, light settings) on 16 vCPUs, summing to 62 s.", "r²SCAN relaxation (12 atoms, 189 k-points, 6 steps): 27 s on 16 vCPUs (Intel Xeon).", "r²SCAN single point with band energies (12 atoms, 192 k-points, bands at 161 k-points): 21 s on 16 vCPUs (Intel Xeon).", "r²SCAN single point with density of states (12 atoms, 75 k-points, 600-point k-mesh for the density of states): 9 s on 16 vCPUs (AMD EPYC).", "r²SCAN+SOC single point with density of states (12 atoms, 75 k-points, 600-point k-mesh for the density of states): 35 s on 16 vCPUs (Intel Xeon).", "Together these used 60 vCPU-minutes."]}}